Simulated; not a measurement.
{"material": "amorphous Zr₅₃La₄₇ oxide", "nominal_atomic_percent": {"La": 17.0, "O": 63.83, "Zr": 19.17}, "how_its_cells_were_made": "The learned potential PET-MAD-S 1.6 cooled 6 melts of about 100 atoms (starting temperature 4100 to 4300 K) at 89 to 270 K/ps, with its pressure corrected to DFT's, to 45% of their starting temperature, and then to 300 K in a few ps. VASP, in r²SCAN+rVV10 without spin, then relaxed each glass's atoms and volume at 0 K. Springs kept the hot anions from pairing. So fast a quench leaves more disorder than a real glass has, and the composition may really crystallise or unmix.", "cell": "Number 5 of 6. One cell's values scatter about the glass's.", "atoms_in_the_cell": {"La": 16, "O": 62, "Zr": 19}, "structure": {"method": "A learned potential's quench, last relaxed in r²SCAN+rVV10 by our DFT code.", "cubic_cell_side_angstrom": 11.202, "positions_angstrom": {"La": [[2.55, 6.22, 0.84], [8.58, 0.89, 3.01], [4.16, 3.21, 3.13], [10.14, 0.3, 8.21], [2.6, 5.25, 8.12], [10.02, 6.27, 7.85], [8.2, 5.31, 4.13], [4.5, 3.07, 10.52], [10.53, 9.06, 2.4], [0.34, 6.63, 4.57], [7.92, 8.91, 5.76], [9.61, 5.99, 0.74], [2.42, 1.21, 8.12], [6.48, 8.64, 2.34], [7.17, 4.46, 8.62], [4.78, 6.73, 5.1]], "O": [[1.47, 10.18, 1.54], [0.65, 8.08, 7.89], [1.96, 7.35, 2.78], [5.58, 8.74, 9.65], [7.53, 1.5, 0.99], [4.6, 1.65, 1.23], [0.64, 5.33, 6.55], [9.6, 7.27, 5.82], [0.59, 5.91, 9.6], [8.29, 1.72, 9.09], [2.65, 0.33, 10.53], [5.37, 5.31, 7.21], [1.97, 3.62, 3.65], [8.03, 10.1, 8.54], [9.98, 11.05, 1.28], [5.24, 5.66, 9.9], [5.92, 8.03, 6.6], [7.56, 5.13, 1.95], [9.56, 4.34, 10.06], [10.78, 1.85, 10.26], [0.56, 4.61, 1.05], [2.96, 0.22, 3.45], [0.82, 10.79, 6.88], [10.79, 4.29, 4.21], [11.18, 1.38, 3.75], [4.1, 2.86, 8.16], [1.16, 3.25, 8.38], [4.79, 1.85, 4.98], [4.44, 10.13, 0.86], [3.05, 4.32, 6.0], [4.61, 9.01, 3.85], [2.57, 8.17, 10.46], [2.13, 1.81, 5.89], [1.48, 1.82, 1.28], [7.52, 6.93, 8.6], [9.66, 7.87, 9.84], [3.02, 10.28, 5.53], [8.58, 9.76, 3.62], [8.2, 2.79, 4.35], [6.12, 11.14, 2.98], [5.94, 10.86, 6.36], [6.68, 2.53, 7.13], [6.92, 3.74, 10.8], [0.18, 10.23, 9.9], [2.54, 4.27, 10.4], [8.66, 4.52, 6.79], [4.41, 4.48, 1.22], [0.69, 9.56, 4.26], [2.47, 7.75, 5.29], [7.38, 9.88, 0.37], [3.48, 7.45, 7.77], [4.91, 7.03, 1.6], [5.52, 4.52, 4.57], [9.74, 2.85, 1.51], [0.18, 7.59, 0.65], [3.26, 10.18, 8.26], [7.47, 7.2, 0.31], [8.49, 0.53, 6.55], [9.81, 6.79, 2.91], [5.63, 0.55, 9.79], [10.67, 2.25, 6.46], [6.93, 7.3, 4.22]], "Zr": [[6.82, 0.51, 7.99], [0.52, 3.87, 10.19], [4.87, 11.06, 4.67], [6.12, 0.22, 0.57], [3.01, 0.37, 1.43], [0.29, 3.13, 2.54], [6.07, 5.66, 0.71], [5.44, 7.18, 8.32], [2.24, 8.96, 6.97], [4.9, 3.43, 6.29], [8.7, 2.57, 6.19], [0.5, 8.19, 9.98], [2.6, 9.04, 3.61], [8.71, 2.59, 10.95], [1.21, 0.3, 4.96], [3.8, 9.67, 10.11], [0.98, 3.52, 5.66], [0.34, 0.33, 0.25], [7.77, 8.57, 9.99]]}}, "density": {"method": "The volume that VASP's r²SCAN+rVV10 gave after the learned potential's quench.", "known_error": "It was 4% from the measured density (root mean square) in 45 oxide glasses and dense films.", "g_per_cm3": 5.84}, "thermal_conductivity": {"method": "Calculated by the harmonic theory of Allen and Feldman, in r²SCAN+rVV10 without spin, by our plane-wave PAW DFT code. That relaxed the cell's atoms again at its volume, to 0.003 eV/Å, and found its force constants by perturbation theory, at 500 eV and Γ. They were interpolated to 4×4×4 wavevectors, with the long-ranged forces of the Born charges. A mode's diffusivity sums its couplings to the others by the heat flux, and we gave that sum's delta function a Gaussian's standard deviation of 0.99 meV, which is four spacings of the lower half of the modes. The modes have Bose–Einstein statistics, and the structure is frozen at every temperature. Anharmonicity, the long free paths of sound waves, any electrons' heat and a film's interfaces are left out.", "known_error": "It usually reads low, and it failed its check on films. For about 55 bulk oxide glasses at room temperature, it gave a median 0.8 of the measured value, and 0.65 to 1.1 for eight in ten. About a quarter of those were measured as diffusivities, which we multiplied by our own heat capacities. For 19 oxide and nitride films the median was 0.8 too, but that range was 0.5 to 1.6, and it predicted the changes between one laboratory's films no better than assuming none. In–Zn and In–Ga–Zn oxides read 0.45 to 0.75, and no oxide of Hf or Zr could be checked. Other temperatures are nearly unchecked, and the cold values can be much lower still, as Si₃N₄'s was at 100 K.", "cautions": ["Some of these results are doubtful; see the notes after them."], "at_300_k_w_per_m_k": 0.861, "along_x_y_and_z_at_300_k_w_per_m_k": [0.816, 0.857, 0.909], "by_temperature_w_per_m_k": {"100 K": 0.471, "150 K": 0.631, "200 K": 0.74, "250 K": 0.812, "300 K": 0.861, "400 K": 0.919, "500 K": 0.95, "600 K": 0.968}, "notes_on_the_results": {"cautions": ["In this cell, the Bragg reflections are near or over our limit for a glass, so there may be some crystalline order.", "In this cell, some interpolated modes away from Γ are imaginary, and are left out."]}}, "dielectric_response": {"method": "Perturbation theory in r²SCAN+rVV10 by our DFT code, on a shifted 2×2×2 mesh, with the ions' part from the harmonic modes at Γ. One soft mode can dominate that part in a cell.", "known_error": "These weren't themselves checked against measurements. In 356 oxide cells both constants were a median 2% above those of a method in VASP, whose static constant erred by about 25% against measured oxides. That one was 1.6 to 1.8 times too high for five of nine films with much La or Zr, and only 0.4 to 0.6 of the four highest measured constants, those of Nb₂O₅, SrTa₂O₆, LaLuO₃ and a bismuth borate.", "electronic_dielectric_constant": 4.48, "static_dielectric_constant": 31.8, "mean_born_charges_e": {"La": 4.22, "O": -2.67, "Zr": 5.15}}, "notes_on_the_results": {"remarks": ["1 of the 6 melts showed Bragg peaks at first, and ended amorphous only when cooled again, faster."]}, "run_times": ["r²SCAN+rVV10 relaxation, perturbation theory with a field and Allen–Feldman sums in our DFT code (97 atoms): 567 s on 16 vCPUs (AMD EPYC)."]}